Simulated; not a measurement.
{"formula": "LaIr6Sn4", "space_group": "P-6m2", "property": "Mössbauer parameters", "of": {"nucleus": "193Ir"}, "method": {"name": "r²SCAN", "program": "dft", "known_error": "These runs use's own PAW data, which differ from the ground state's."}, "notes": ["Spin–orbit coupling is left out, which can move the gradients at and beside Ir and Sn. In our tests it moved some heavy elements' by next to nothing, and Bi's in Bi₂Se₃ by over half."], "values": {"sites": {"Ir1": {"isomer_shift_mm_per_s": -1.53, "quadrupole_splitting_mm_per_s": 1.54, "Vzz_1e21_V_per_m2": 9.74, "asymmetry": 0.4, "Vzz_axis": "at right angles to c"}, "Ir2": {"isomer_shift_mm_per_s": -1.21, "quadrupole_splitting_mm_per_s": 1.14, "Vzz_1e21_V_per_m2": 7.4, "asymmetry": 0.02, "Vzz_axis": "along c"}}, "mean_isomer_shift_mm_per_s": -1.37}, "structure": {"cell": {"a": 7.562, "c": 4.145}, "sites": [["La", "1a", 0, 0, 0], ["Ir", "3j", 0.5351, 0.4649, 0], ["Ir", "3k", 0.2033, 0.7967, 0.5], ["Sn", "1c", "1/3", "2/3", 0], ["Sn", "3k", 0.8046, 0.1954, 0.5]], "relaxed_in": "r²SCAN", "starting_structure": "a guess, made by putting other elements into a known structure and scaling its cell"}, "ground_state": {"method": "r²SCAN", "program": "dft", "energy_above_hull_meV_per_atom": 124, "magnetic_order": "none"}, "notes_on_the_results": {"notes": ["The parameters are for atoms at rest. Velocities are for the γ ray of 73 keV. The splitting has the sign of eQVzz, for the ground level's tabulated quadrupole moment Q of +751 mb (Stone, IAEA, INDC(NDS)-0833, 2021). A site's number counts its element's sites in the structure's order.", "By Löwdin's projections in the DFT code, Ir1's d orbitals hold 8.18 electrons, and dxy + dx²−y² − (dxz + dyz)/2 − dz² is +0.04, with z along the axis of Vzz; Ir2's d orbitals hold 8.20 electrons, and dxy + dx²−y² − (dxz + dyz)/2 − dz² is −0.11, with z along the axis of Vzz. These counts move charge from anions to cations, so they compare only between sites with like neighbours, and to about 0.03 electron. A positive imbalance makes Vzz more positive, but uneven p orbitals, which aren't counted, often outweigh it.", "The isomer shift is against Ir metal, from the density at the nucleus by a straight line that is fitted to the measured shifts of 7 sites. So few sites make the known error itself unsure, and five of them are complex ions, which we calculated in salts of our own choice."]}, "run_times": {"this_property": ["r²SCAN single point with electric field gradients (11 atoms, 1,215 k-points): 2.7 min on 4 vCPUs (Intel Xeon).", "r²SCAN single point with electric field gradients on a coarser k-mesh as a check (11 atoms, 588 k-points): 60 s on 4 vCPUs (Intel Xeon).", "r²SCAN single point (11 atoms, 588 k-points): 70 s on 4 vCPUs (Intel Xeon).", "Together these used 19 vCPU-minutes."]}}